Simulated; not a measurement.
{"formula": "Cs2CaCd2Se4", "space_group": "C2/m", "property": "effective masses", "method": {"name": "r²SCAN+rVV10 without spin–orbit coupling or phonons, as the bare bands' conductivity masses, averaged over each edge's carriers at 300 K", "program": "The DFT code and BoltzTraP2 26.3.1", "known_error": "In our tests against HSE06 with spin–orbit coupling, r²SCAN's mean masses were 8% off for the electrons of 12 semiconductors and 13% off for the holes of nine, which were mostly too light."}, "notes": ["A carrier's mass is the harmonic mean over directions.", "The distance to the next band is the least at one k-point, among the states within 0.1 eV of the edge.", "The remaining notes are on the crystal's structure and ground state.", "The gap in r²SCAN+rVV10 is typically 20 to 30% too narrow, by our tests."], "structure": {"cell": {"a": 16.371, "b": 4.352, "c": 8.369, "beta": 107.91}, "sites": [["Cs", "4i", 0.1268, 0, 0.5479], ["Ca", "2a", 0, 0, 0], ["Cd", "4i", 0.3313, 0, 0.0244], ["Se", "4i", 0.2024, 0, 0.1742], ["Se", "4i", 0.485, 0, 0.2305]], "relaxed_in": "r²SCAN+rVV10", "starting_structure": "a calculated one from the Alexandria database"}, "values": {"electron_mass_mₑ": 0.26, "electron_masses_by_direction_mₑ": {"along b": 0.23, "at 2° from a": 0.25, "at 2° from the normal to the ab plane": 0.33}, "electron_density_of_states_mass_mₑ": 0.26, "effective_density_of_conduction_states_at_300_K_per_cm3": 3.3e+18, "conduction_bottom_at": "Γ", "distance_to_the_next_conduction_band_eV": 0.82, "hole_mass_mₑ": 0.99, "hole_masses_by_direction_mₑ": {"at 15° from c": 0.46, "at 15° from the normal to the bc plane": 1.8, "along b": 3.7}, "hole_density_of_states_mass_mₑ": 1.6, "effective_density_of_valence_states_at_300_K_per_cm3": 4.8e+19, "valence_top_at": "Γ", "distance_to_the_next_valence_band_eV": 0.03}, "ground_state": {"method": "r²SCAN+rVV10", "program": "dft", "energy_above_hull_meV_per_atom": 7, "magnetic_order": "none"}, "run_times": {"this_property": ["r²SCAN+rVV10 single point with band energies, 6 runs (9 atoms, 36 k-points): from 6 s (bands at 260 k-points) to 27 s (bands at 154 k-points) on 16 vCPUs, summing to 98 s.", "BoltzTraP2, band interpolation and Boltzmann transport (9 atoms, 4 bands, 687 irreducible k-points): 24 s on 4 vCPUs (Intel Xeon).", "Together these used 28 vCPU-minutes."]}}